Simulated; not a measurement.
{"formula": "K3GdBr6", "space_group": "C2", "property": "effective masses", "method": {"name": "r²SCAN+rVV10 without spin–orbit coupling or phonons, as the bare bands' conductivity masses, averaged over each edge's carriers at 300 K", "program": "The DFT code and BoltzTraP2 26.3.1"}, "notes": ["A carrier's mass is the harmonic mean over directions.", "The distance to the next band is the least at one k-point, among the states within 0.1 eV of the edge.", "A density-of-states mass is that of one band with both spins which would hold as many carriers.", "Spin–orbit coupling on its heavy atoms can change the masses markedly.", "The moments are held in their order, which a real crystal may have lost at 300 K. Another order, even of nearly the same energy, can halve or double a heavy mass.", "Values are capped at 50 mₑ. A heavier mass is only rough, and the interpolation's noise can make it far too light.", "Coordinates of k are in the reciprocal axes of the conventional cell.", "The remaining notes are on the crystal's structure and ground state.", "The gap of a halide in r²SCAN+rVV10 is typically 25 to 35% too narrow, by our tests.", "r²SCAN+rVV10 can choose the wrong magnetic order, or give one to a crystal that really has none."], "caution": "Some of these results are doubtful; see the notes after them.", "structure": {"cell": {"a": 8.008, "b": 13.444, "c": 7.681, "beta": 110.86}, "sites": [["K", "2a", 0, 0, 0], ["K", "2a", 0, 0.324, 0], ["K", "2b", 0, 0.8437, 0.5], ["Gd", "2a", 0, 0.6581, 0], ["Br", "4c", 0.2075, 0.6615, 0.7689], ["Br", "4c", 0.2223, 0.8084, 0.2252], ["Br", "4c", 0.2287, 0.5103, 0.2281]], "relaxed_in": "r²SCAN+rVV10", "starting_structure": "a calculated one, made by putting other elements into a structure from the Materials Project or the Crystallography Open Database and relaxing it with the learned potential PET-OMat"}, "values": {"electron_mass_mₑ": "over 50", "electron_masses_by_direction_mₑ": {"along b": "over 50", "at 2° from the normal to the bc plane": "over 50", "at 2° from c": "over 50"}, "electron_density_of_states_mass_mₑ": 26, "effective_density_of_conduction_states_at_300_K_per_cm3": 3.4e+21, "conduction_bottom_at": "zone-boundary point k = (0.5, 0.5, −0.5)", "distance_to_the_next_conduction_band_of_its_spin_eV": 0.05, "distance_to_the_conduction_bottom_of_the_other_spin_eV": 1.08, "hole_mass_mₑ": 5.5, "hole_masses_by_direction_mₑ": {"at 10° from the normal to the ab plane": 2.8, "at 10° from a": 9.0, "along b": 13}, "hole_density_of_states_mass_mₑ": 5.3, "effective_density_of_valence_states_at_300_K_per_cm3": 3.1e+20, "valence_top_at": "Γ", "distance_to_the_next_valence_band_of_its_spin_eV": 0.01, "distance_to_the_valence_top_of_the_other_spin_eV": 0.06}, "ground_state": {"method": "r²SCAN+rVV10", "program": "dft", "energy_above_hull_meV_per_atom": 60, "magnetic_order": "ferromagnetic", "kind_of_order_is_decided_in_this_method": false}, "notes_on_the_results": {"notes": ["Electrons, whose edge lies at the zone-boundary point k = (0.5, 0.5, −0.5): 5800 mₑ along b, 6300 at 2° from the normal to the bc plane and 8300 at 2° from c, with a harmonic mean of 6700. Their density-of-states mass, that of one band with both spins which would hold as many carriers as all their valleys do, is 26.3 mₑ. At the edge's own wavevector, the next band of its spin lies 0.06 eV higher. Among the states within 0.1 eV of the edge, that vertical distance falls to about 0.05 eV. The other spin's edge lies about 1.08 eV higher.", "HSE06 puts the conduction bottom at zone-boundary point k = (0, 1, 0), so the electrons' masses may differ from these.", "The conduction bottom is probably gadolinium's empty 4f level, as it chiefly was in 161 of the 162 similar crystals with such heavy electrons whose edges we analysed. The electrons' masses then depend strongly on where that level falls, and in one repeat a second code's was nearly three times as heavy.", "The remaining notes are on the crystal's structure and ground state.", "The magnetic order is undecided, since the lowest states are too close to rank with confidence. The spins lie 7.7 Å or more apart and hardly couple, so they would be paramagnetic at all but the lowest temperatures."], "on_the_method": {"known_error": "We have no test on magnets or on bands as narrow as its electrons' and holes', whose masses depend strongly on the functional, and whose real carriers often hop as small polarons."}}, "run_times": {"this_property": ["r²SCAN+rVV10 single point with band energies, 6 runs (10 atoms, 180 k-points, spin-polarised): from 16 s (bands at 1 k-point) to 65 s (bands at 320 k-points) on 16 vCPUs, summing to 3.7 min.", "BoltzTraP2, band interpolation and Boltzmann transport (10 atoms, 23 bands, 431 irreducible k-points): 10 s on 4 vCPUs (AMD EPYC).", "Together these used 60 vCPU-minutes."]}}